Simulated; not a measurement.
{"formula": "BaAl4O7", "space_group": "Pmn2_1", "property": "large polarons", "method": {"name": "r²SCAN, by Fröhlich's model and Feynman's solution of it, from the band masses, the Born charges and the vibrations at Γ", "program": "dft", "known_error": "In our tests on six simple semiconductors and halides, the electrons' coupling lay within 20% of the value that follows from measurements in five (listed by Devreese, arXiv:cond-mat/0004497) and was half of it in CuCl (whose measured phonon we took from memory), and holes, edges of d or f bands and compounds of Pb, Bi or Po weren't tested."}, "notes": ["Masses are in electron masses, at the polar phonons' energy from each band edge, and α is the Fröhlich coupling. The model leaves out short-range forces, which can trap a carrier whatever its α.", "Here k is in the reciprocal vectors of the cell that is given.", "The remaining notes are on the crystal's structure and ground state.", "The gap in r²SCAN is typically 20 to 30% too narrow, by our tests."], "caution": "The crystal's structure or ground state is in some doubt; see the notes after the results.", "structure": {"cell": {"a": 12.823, "b": 5.151, "c": 4.902}, "sites": [["Ba", "2a", 0, 0.1774, 0], ["Al", "4b", 0.1188, 0.6794, 0.4802], ["Al", "4b", 0.2495, 0.1781, 0.4708], ["O", "2a", 0, 0.7966, 0.3668], ["O", "4b", 0.1324, 0.735, 0.8288], ["O", "4b", 0.1365, 0.3515, 0.4076], ["O", "4b", 0.2232, 0.8641, 0.3259]], "relaxed_in": "r²SCAN", "starting_structure": "a calculated one from the Alexandria database"}, "values": {"electron_frohlich_coupling": 3.43, "electron_polaron_binding_meV": 150, "electron_polaron_mass_m_e": 0.9, "hole_frohlich_coupling": 15.9, "hole_polaron_binding_meV": null, "hole_polaron_mass_m_e": null, "mean_longitudinal_polar_phonon_meV": 42}, "ground_state": {"method": "r²SCAN", "program": "dft", "energy_above_hull_meV_per_atom": 38, "magnetic_order": "none"}, "notes_on_the_results": {"notes": ["ε∞ is 2.79 and ε₀ is 10.6, and 1/ε∞ − 1/ε₀, as a mean over directions, is 0.264. The longitudinal polar modes that screen most lie between 14 and 119 meV. One mean stands for them only roughly.", "Electrons, at Γ: the conductivity mass is 0.42, and α uses ⟨√m⟩² = 0.42. Summed over the polar modes, α is 3.43, and with a mean phonon of 42 meV the length √(ħ/2mω) is 14.8 Å. The polaron is bound by 150 meV, and its mass is 0.90.", "Holes, at the zone-boundary point k = (0.5, 0.5, 0.5): the conductivity mass is 8.3, and α uses ⟨√m⟩² = 8.9, over 2 bands. Summed over the polar modes, α is 15.86, and with a mean phonon of 42 meV the length √(ħ/2mω) is 3.2 Å. The polaron is bound by 1230 meV, and its mass is 11000. With the band's anisotropy, the coupling adds to the polaron's mass, to first order, as α = 19.00 would in a round band. The bands' mixing, which is left out, would make the polaron heavier. By direction and band, the masses run from about 2.2 to 59 or more, so one mass stands for them only roughly. The polaron's binding and mass count as no value, since so strongly coupled a carrier may well trap itself and hop, which a large polaron's model doesn't describe.", "Each band within 0.12 eV of an edge is calculated out to 0.4 Å⁻¹ from it, and interpolated smoothly between the calculated directions. The conductivity mass is from the carriers' mean squared speed in those bands, by Boltzmann's weights. Their kT is set to two fifths of the phonons' energy, so that a parabolic band's current would be carried at that energy.", "For the coupling and the range of masses, a band is taken as a parabola in each direction, which understates α and the polaron's mass where it flattens further out. Where it doesn't reach the phonons' energy, the parabola is fitted where it comes nearest to that, and is rough. In the coupling, a split-off band counts by its Boltzmann factor at 300 K, or is left out if it's over 0.04 eV away and flat in some direction. A polaron's mass is the conductivity mass times the factor that Feynman's whole solution gives for the ellipsoid that best fits its band.", "The remaining notes are on the crystal's structure and ground state.", "Another structure of this formula, one built by analogy with a form of SrAl₄O₇, in space group C2/c, lies 21 meV per atom below the crystal."]}, "run_times": {"this_property": ["r²SCAN DFPT Γ-point phonons, permittivity and Born charges with their ground state (24 atoms, 32 k-points, further k-points of its own for the field's response): 64 s on 16 vCPUs (AMD EPYC).", "r²SCAN single point with band energies, 2 runs (24 atoms, 32 k-points, bands at 56 k-points): 16 s each on 16 vCPUs (AMD EPYC).", "Together these used 26 vCPU-minutes."]}}